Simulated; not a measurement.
{"formula": "Ge2OF4", "space_group": "Cc", "property": "relaxed structure and formation energy", "method": {"name": "r²SCAN+rVV10", "program": "dft", "known_error": "On crystals of molecules or chains in our tests, it missed measured formation enthalpies by 0.07 eV per atom and volumes by 3% on average; but in 131 F-rich crystals, r²SCAN+rVV10, mostly without a U, made every volume smaller than the measured one, by 6% on average. Its competing phases and elements may have used any of our builds. Put on one zero, their energies agreed within 0.13 meV per atom in nine of ten, but about one magnetic run in fifty ended in another state."}, "notes": ["A learned potential took the relaxation's first steps, and DFT finished it. No distortion of lower symmetry was looked for, except any that an order of spins or orbitals brings, so the crystal may be unstable against one.", "The hull is built from a list of measured and predicted phases of these elements, in the same method. Most of those were relaxed by a learned potential and then loosely by DFT, which in a few left the potential's cell as it was.", "A label such as Ge1 counts that element's sites, in the structure's order.", "The formation energy is relative to diamond Ge, O₂ molecules and F₂ molecules.", "Our list of phases has no other structure of this formula, so none was compared.", "The gap of a halide in r²SCAN+rVV10 is typically 25 to 35% too narrow, by our tests."], "caution": "Some of these results are doubtful; see the notes after them.", "structure": {"cell": {"a": 5.458, "b": 18.703, "c": 5.25, "beta": 121.46}, "sites": [["Ge", "4a", 0, 0.0539, 0], ["Ge", "4a", 0.0361, 0.335, 0.6985], ["O", "4a", 0.249, 0.1264, 0.1844], ["F", "4a", 0.0463, 0.3283, 0.3803], ["F", "4a", 0.1176, 0.253, 0.8659], ["F", "4a", 0.2304, 0.0105, 0.8584], ["F", "4a", 0.3431, 0.3844, 0.9287]], "relaxed_in": "r²SCAN+rVV10", "before_relaxation": {"source": "a calculated one from the Alexandria database", "space_group": "Cc", "cell": {"a": 5.926, "b": 19.424, "c": 5.556, "beta": 121.52}, "sites": [["Ge", "4a", 0, 0.055, 0], ["Ge", "4a", 0.0225, 0.3439, 0.6927], ["O", "4a", 0.2342, 0.127, 0.1568], ["F", "4a", 0.0286, 0.3356, 0.386], ["F", "4a", 0.1309, 0.2672, 0.8743], ["F", "4a", 0.2025, 0.0057, 0.8571], ["F", "4a", 0.2871, 0.4007, 0.8947]]}}, "values": {"formation_energy_eV_per_atom": -2.192, "energy_above_hull_meV_per_atom": 121, "cohesive_energy_eV_per_atom": 4.27, "band_gap_eV": 4.3, "gap_is_direct": false, "least_direct_gap_eV": 4.51, "density_g_per_cm3": 3.45, "volume_Å3_per_atom": 16.33, "magnetic_order": "none", "dimensions_of_bonding": 1, "is_polar": true, "nearest_neighbours_Å": {"Ge–O": 1.69, "Ge–F": 1.71}, "neighbours": {"Ge1": "1 O at 1.80 Å and 2 F at 1.94 and 2.03 Å [GeOF₂ trigonal pyramid]", "Ge2": "1 O at 1.69 Å and 3 F (2 at 1.71 and 1 at 1.73 Å) [GeOF₃ tetrahedron, angles 102 to 119°]", "O": "2 Ge at 1.69 and 1.80 Å (140° apart)", "F1, F2 and F4": "1 Ge at 1.71 to 1.73 Å", "F3": "2 Ge at 1.94 and 2.03 Å (113° apart)"}, "shortest_distances_of_other_pairs_Å": {"Ge–Ge": 3.28}, "lowest_mixture_of_other_formulas": [{"formula": "Ge3F8", "space_group": "P2_1/c", "share_of_atoms": 0.786, "formation_energy_eV_per_atom": -2.425, "structure_is_from": "the Materials Project"}, {"formula": "GeO2", "space_group": "P4_2/mnm", "share_of_atoms": 0.214, "formation_energy_eV_per_atom": -1.903, "structure_is_from": "the Materials Project"}], "energy_above_that_mixture_meV_per_atom": 121}, "notes_on_the_results": {"notes": ["In a separate calculation of its elastic constants at 0 K, a strain lowered the structure's energy, so it came out mechanically unstable. These values are for it undistorted.", "The crystal's relaxation moved far from the starting structure.", "Through its 1 O and 2 F, Ge1 shares corners with 3 Ge (Ge–O/F–Ge 113 to 140°). Through its 1 O and 3 F, Ge2 shares a corner with 1 Ge (Ge–O–Ge 140°).", "The strongest bonds, judged by their lengths, form chains, and the shortest contact between those is Ge–F at 2.61 Å.", "No moments survive from a start with parallel spins.", "The band gap is indirect, from the zone-boundary point k = (0.5, 0.5, 0) to the zone-boundary point k = (0, 1, 0). The least direct gap lies at the zone-boundary point k = (0, 1, 0). Here k is in the reciprocal axes of the conventional cell."]}, "run_times": {"relaxation_and_ground_state": ["The learned potential PET-MAD, first guess at the structure, which DFT may not use (14 atoms): 19 s on 4 vCPUs (AMD EPYC).", "r²SCAN+rVV10 single point (14 atoms, 40 k-points, spin-polarised): 22 s on 4 vCPUs (AMD EPYC).", "r²SCAN+rVV10 relaxation, 3 runs (14 atoms): from 7 s (48 k-points, 2 steps) to 17 s (40 k-points, 13 steps) on 16 vCPUs (AMD EPYC), summing to 35 s.", "r²SCAN+rVV10 single point with band energies (14 atoms, 48 k-points, bands at 86 k-points): 13 s on 16 vCPUs (AMD EPYC).", "r²SCAN+rVV10 single point with band energies (14 atoms, 48 k-points, bands at 15 k-points): 16 s on 4 vCPUs (AMD EPYC).", "Together these used 17 vCPU-minutes."]}}